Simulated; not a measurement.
{"formula": "La2O3", "space_group": "Ia-3", "property": "a dopant's or impurity's charge states, levels and formation energy", "of": {"defect": "Ti on La's site", "site": ["La", "24d", 0.2789, 0, 0.25]}, "series": ["Guests on La's site in La2O3 (Ia-3)", "Ti on La's site in different crystals"], "results": {"r²SCAN": {"method": {"name": "r²SCAN supercell at one k-point, searched from several starting structures in PBEsol, corrected for its size, and set against HSE06's band edges, with the energies of the states that are stable or nearly so from a larger supercell of 160 atoms", "program": "VASP 6.6.1 for the supercells and the alignment of the band edges, and our DFT code for the host's permittivities, gap in HSE06 and competing phases, with our own scripts for the search, the relaxations and the size correction", "known_error": "As it's run here, against 45 measured levels of 3d metals on a site (19 in Si or Ge), this method was 0.21 eV off on average, or 17% of the gap (101% at worst), and mostly too high, where guessing mid-gap is 24% off. Any that it didn't find in the gap (8) count as at its edge. That missed our pass mark, since it often mistook the change from one guest to another. As it's run here, 30 levels of 3d metals were 0.19 eV from measured ones on average, or 22% of their mean depth, and mostly too high. Any that it didn't find in the gap (1) count as at its edge. The tests of the method as it's run here weren't blind: the calculation, and our rules for which values count, were refined after results on those cases had been seen, though nothing was fitted to them. With earlier builds and no larger supercell, a blind test passed our mark on 28 levels of Ti to Cu, nearly all in tetrahedral semiconductors, whose depths were 0.18 eV from measured ones on average (21% of the mean depth), though both in gaps of over 3.5 eV were 0.8 eV too high. Formation energies were checked only for 8 interstitial 3d metals in Si, and were 0.43 eV (16%) from measured ones on average, and mostly too low.", "formation_energies": "They are VASP's, all lowered by 0.24 eV, which is our DFT code's difference from it on single points at a charge of +1, each with its own elements. That is because VASP's PAW files here are lighter. At a charge of 0 the shifted energy still lies about 0.11 eV below our DFT code's."}, "values": {"host_band_gap_in_HSE06_eV": 4.92, "stable_charges": null, "transition_levels": [{"charges": "+1/0", "above_valence_band_eV": null, "below_conduction_band_eV": null}, {"charges": "0/-1", "above_valence_band_eV": null, "below_conduction_band_eV": null}], "formation_energy_with_fermi_level_at_valence_band_top_eV": {"+1": -2.26, "0": null, "-1": 6.21}, "formation_energy_with_fermi_level_in_mid_gap_eV": 0.2, "growth_for_these_energies": {"favours_the_defect": "most", "chemical_potentials_from_elements_at_0_K_eV": {"Ti": -0.27, "La": -1.0}, "in_equilibrium_with": ["solid LaTiO₃ from the Materials Project"]}, "unpaired_electrons": {"+1": 0, "0": 1, "-1": 0}}, "bader_charges": {"method": "Bader's partition of r²SCAN's density in our DFT code, on VASP's structures and spins, in units of e. They are usually much smaller than formal charges.", "doubt": "For this defect, or for many in silicon, our DFT code warned of the partition, or left some electrons in basins without a nucleus. So all these charges may be far off.", "by_the_cell's_charge": {"+1": {"guest": 2.24, "atom_that_it_replaces": 2.1, "nearest_neighbours": [{"element": "O", "count": 4, "mean_charge": -1.33, "in_the_perfect_crystal": -1.4}]}, "−1": {"guest": 1.44, "atom_that_it_replaces": 2.1, "nearest_neighbours": [{"element": "O", "count": 3, "mean_charge": -1.38, "in_the_perfect_crystal": -1.4}]}, "−2": {"guest": 1.52, "atom_that_it_replaces": 2.1, "nearest_neighbours": [{"element": "O", "count": 4, "mean_charge": -1.4, "in_the_perfect_crystal": -1.4}]}}}, "second_code": {"method": "Our DFT code repeated the stable states in r²SCAN as single points on VASP's structures and spins, with its own PAW files and its own energies of the elements. It then searched each for a lower electronic state, with the spin free and the atoms held. The structures, the band edges, any change in a larger supercell and any hydrogen-like estimate are taken from the first calculation, so those aren't checked. For a localised carrier only the closed shell at its structure was repeated, since its energy is taken from that.", "formation_energy_from_the_elements_in_mid_gap": {"dft_eV": 0.94, "difference_as_percent": -20.5}, "search_by_charge": {"+1": "It found no state more than 0.05 eV lower.", "−1": "It found no state more than 0.05 eV lower.", "−2": "It found no state more than 0.05 eV lower."}}}, "HSE06": {"method": {"name": "HSE06 supercell at one k-point, with the atoms relaxed from where r²SCAN left them after a search in PBEsol, and corrected for its size, with r²SCAN's changes of energy in a larger supercell of 160 atoms", "program": "Our DFT code, after the semilocal runs in VASP 6.6.1, with our own scripts for the search, the relaxations and the size correction", "known_error": "As it's run here, against 45 measured levels of 3d metals on a site (19 in Si or Ge), this method was 0.18 eV off on average, or 16% of the gap (101% at worst), where guessing mid-gap is 24% off. Any that it didn't find in the gap (7) count as at its edge. That missed our pass mark, since it often mistook the change from one guest to another. As it's run here, 30 levels of 3d metals were 0.18 eV from measured ones on average, or 21% of their mean depth. Any that it didn't find in the gap (5) count as at its edge. The tests of the method as it's run here weren't blind: the calculation, and our rules for which values count, were refined after results on those cases had been seen, though nothing was fitted to them."}, "values": {"host_band_gap_eV": 4.94, "stable_charges": [1, 0, -1], "further_charges_may_be_stable": true, "transition_levels": [{"charges": "+1/0", "above_valence_band_eV": 4.11, "below_conduction_band_eV": 0.84}, {"charges": "0/-1", "above_valence_band_eV": 4.32, "below_conduction_band_eV": 0.62}], "capture_of_a_carrier": {"charge_before": 0, "captures": "hole", "zero_phonon_line_eV": 4.11, "relaxation_energy_eV": 2.2, "mean_phonon_energy_meV": 44, "huang_rhys_factor": 50.4, "classical_barrier_to_nonradiative_capture_eV": 0.41, "emission_peak_if_radiative_eV": 1.9, "emission_width_at_300_K_eV": 0.88}}}, "DD-RSH-CAM": {"method": {"name": "DD-RSH-CAM supercell at one k-point, with the atoms relaxed from where r²SCAN left them after a search in PBEsol, and corrected for its size, with r²SCAN's changes of energy in a larger supercell of 160 atoms", "program": "Our DFT code, after the semilocal runs in VASP 6.6.1, with our own scripts for the search, the relaxations and the size correction", "known_error": "As it's run here, against 42 measured levels of 3d metals on a site (19 in Si or Ge), this method was 0.23 eV off on average, or 19% of the gap (89% at worst), where guessing mid-gap is 24% off. Any that it didn't find in the gap (7) count as at its edge. That missed our pass mark, since it often mistook the change from one guest to another. It gave no value for 3 more. As it's run here, 27 levels of 3d metals were 0.44 eV from measured ones on average, or 51% of their mean depth. We count that as a miss. Any that it didn't find in the gap (7) count as at its edge. It gave no value for 3 more, which may be the harder ones. The tests of the method as it's run here weren't blind: the calculation, and our rules for which values count, were refined after results on those cases had been seen, though nothing was fitted to them."}, "values": {"host_band_gap_eV": 6.22, "stable_charges": [1, 0, -1], "further_charges_may_be_stable": true, "transition_levels": [{"charges": "+1/0", "above_valence_band_eV": 4.8, "below_conduction_band_eV": 1.41}, {"charges": "0/-1", "above_valence_band_eV": 5.41, "below_conduction_band_eV": 0.8}], "capture_of_a_carrier": {"charge_before": 0, "captures": "hole", "zero_phonon_line_eV": 4.8, "relaxation_energy_eV": 2.4, "mean_phonon_energy_meV": 49, "huang_rhys_factor": 48.8, "classical_barrier_to_nonradiative_capture_eV": 0.6, "emission_peak_if_radiative_eV": 2.4, "emission_width_at_300_K_eV": 0.94}}}}, "formation_energy_from_the_elements_in_mid_gap": {"about": "The guest comes from its element at 0 K, and any atom that it replaces returns to its own, so no compound limits their chemical potentials. The Fermi level is in the middle of HSE06's gap, and each method has its own lowest charge there. The elements have r²SCAN's structures and magnetic orders in each method, but for weak moments and moves worth under 0.05 eV, and any change that r²SCAN found in a larger supercell is added in each. Unless it's noted otherwise, the r²SCAN and rev-vdW-DF2 values are VASP's, shifted by our DFT code's difference from it on single points in r²SCAN. The HSE06 value comes from the same code and supercells as its levels, with no dispersion forces. The rev-vdW-DF2 value comes from single points in VASP on r²SCAN's structures and spins, at each charge within 0.5 eV of the lowest in r²SCAN. HSE06's and rev-vdW-DF2's formation energies haven't been checked against measurements. HSE06's value rests on elemental La and Ti, and a hybrid is poorly suited to a metal with partly filled d bands. The shift of VASP's values is 0.24 eV downwards.", "r²SCAN": {"program": "VASP, shifted towards our DFT code", "charge": 1, "energy_eV": 0.94}, "HSE06": {"program": "our DFT code", "charge": 1, "energy_eV": 0.88, "by_charge_with_fermi_level_at_valence_band_top_eV": {"+1": -1.59, "0": 2.52, "−1": 6.84}}, "rev-vdW-DF2": {"program": "VASP, shifted towards our DFT code", "charge": 1, "energy_eV": 1.1}, "agreement": {"on_the_sign": "they agree", "spread_eV": 0.22, "spread_as_percent_of_the_mean_size": 23}}, "explaining_quantities": {"about": "These are for the first supercell, and the charges that came out stable, except those whose energy is only an estimate. Each functional relaxes from the last one's structure, and stops once it's predicted to gain under 8 meV more (16 in r²SCAN, after its first step), so distances may be a few hundredths of an Å off its own minimum, or still the last one's. One k-point can split bonds that should be equal, by as much as 6% for a soft centre in a narrow gap, and so a splitting of that size doesn't show a real distortion. A guest's move off its site may be false too. Orbitals are Kohn–Sham ones at the supercell's one k-point, which misses the band edges, and count from that functional's own valence-band top with no correction for the cell's charge, so they aren't transition levels. The nearest atoms needn't all be bonded.", "host_band_edges_on_r²SCAN's_structure_with_the_mean_potentials_aligned": {"r²SCAN": {"valence_band_top_eV": 0.0, "conduction_band_bottom_eV": 3.9}, "HSE06": {"valence_band_top_eV": -0.68, "conduction_band_bottom_eV": 4.25}}, "host_static_permittivity_in_r²SCAN_principal_values": [17.3, 17.3, 17.3], "r²SCAN": {"moments_and_shares": "within VASP's atomic spheres", "nearest_atoms_of_the_replaced_atom_Å": {"O": [2.42, 2.42, 2.42, 2.42, 2.5, 2.5]}, "by_charge": {"+1": {"is_settled": false, "nearest_atoms_Å": {"O": [1.87, 1.87, 1.89, 1.89, 3.08, 3.09]}, "guest_off_its_site_Å": 0.26, "largest_move_of_a_host_atom_Å": 0.64, "the_cell's_moment_μB": 0, "highest_filled_orbital": {"eV": -0.03, "percent_on_the_guest": 0}, "lowest_empty_orbital": {"eV": 4.08, "percent_on_the_guest": 15}}, "0": {"is_settled": false, "nearest_atoms_Å": {"O": [1.98, 1.99, 2.06, 2.07, 2.81, 2.82]}, "guest_off_its_site_Å": 0.11, "largest_move_of_a_host_atom_Å": 0.5, "percent_of_the_trapped_carrier_on_the_guest": 87}, "-1": {"is_settled": false, "nearest_atoms_Å": {"O": [1.86, 1.88, 1.91, 3.26, 3.41], "La": [3.48]}, "guest_off_its_site_Å": 0.9, "largest_move_of_a_host_atom_Å": 0.49, "the_cell's_moment_μB": 0, "highest_filled_orbital": {"eV": 2.84, "percent_on_the_guest": 74}, "lowest_empty_orbital": {"eV": 4.16, "percent_on_the_guest": 5}}, "-2": {"is_settled": false, "nearest_atoms_Å": {"O": [1.93, 1.95, 1.99, 2.14], "La": [3.52, 3.54]}, "guest_off_its_site_Å": 0.79, "largest_move_of_a_host_atom_Å": 0.51, "the_cell's_moment_μB": 1, "moment_on_the_guest_μB": -0.03, "highest_filled_orbital": {"eV": 3.36, "percent_on_the_guest": 1}, "lowest_empty_orbital": {"eV": 4.19, "percent_on_the_guest": 4}}}}, "HSE06": {"moments_and_shares": "Hirshfeld's and Voronoi's, in our DFT code", "nearest_atoms_of_the_replaced_atom_Å": {"O": [2.42, 2.42, 2.42, 2.43, 2.5, 2.5]}, "by_charge": {"+1": {"nearest_atoms_Å": {"O": [1.86, 1.86, 1.87, 1.87, 3.09, 3.09]}, "guest_off_its_site_Å": 0.27, "largest_move_of_a_host_atom_Å": 0.66, "the_cell's_moment_μB": 0, "highest_filled_orbital": {"eV": -0.03, "percent_on_the_guest": 0}, "lowest_empty_orbital": {"eV": 5.19, "percent_on_the_guest": 1}}, "0": {"nearest_atoms_Å": {"O": [1.93, 1.94, 1.95, 2.1, 3.35, 3.44]}, "guest_off_its_site_Å": 0.65, "largest_move_of_a_host_atom_Å": 0.53, "the_cell's_moment_μB": 1, "moment_on_the_guest_μB": 0.82, "highest_filled_orbital": {"eV": 2.22, "percent_on_the_guest": 70}, "lowest_empty_orbital": {"eV": 5.08}}, "-1": {"nearest_atoms_Å": {"O": [1.85, 1.88, 1.9, 3.29, 3.44], "La": [3.45]}, "guest_off_its_site_Å": 0.95, "largest_move_of_a_host_atom_Å": 0.51, "the_cell's_moment_μB": 0, "highest_filled_orbital": {"eV": 3.16, "percent_on_the_guest": 61}, "lowest_empty_orbital": {"eV": 5.23, "percent_on_the_guest": 1}}, "-2": {"is_settled": false, "nearest_atoms_Å": {"O": [1.95, 1.96, 1.99, 2.14], "La": [3.51, 3.53]}, "guest_off_its_site_Å": 0.82, "largest_move_of_a_host_atom_Å": 0.5, "the_cell's_moment_μB": 1, "moment_on_the_guest_μB": 0.2, "highest_filled_orbital": {"eV": 3.87, "percent_on_the_guest": 0}, "lowest_empty_orbital": {"eV": 5.25, "percent_on_the_guest": 1}}}}, "DD-RSH-CAM": {"moments_and_shares": "Hirshfeld's and Voronoi's, in our DFT code", "nearest_atoms_of_the_replaced_atom_Å": {"O": [2.41, 2.41, 2.43, 2.43, 2.49, 2.49]}, "by_charge": {"+1": {"nearest_atoms_Å": {"O": [1.85, 1.85, 1.86, 1.86, 3.1, 3.11]}, "guest_off_its_site_Å": 0.28, "largest_move_of_a_host_atom_Å": 0.68, "the_cell's_moment_μB": 0, "highest_filled_orbital": {"eV": -0.01, "percent_on_the_guest": 0}, "lowest_empty_orbital": {"eV": 6.48, "percent_on_the_guest": 1}}, "0": {"nearest_atoms_Å": {"O": [1.94, 1.95, 1.95, 2.09, 3.32, 3.43]}, "guest_off_its_site_Å": 0.63, "largest_move_of_a_host_atom_Å": 0.53, "the_cell's_moment_μB": 1, "moment_on_the_guest_μB": 0.88, "highest_filled_orbital": {"eV": 1.83, "percent_on_the_guest": 71}, "lowest_empty_orbital": {"eV": 6.45, "percent_on_the_guest": 7}}, "-1": {"nearest_atoms_Å": {"O": [1.85, 1.87, 1.89, 3.33, 3.46], "La": [3.44]}, "guest_off_its_site_Å": 0.97, "largest_move_of_a_host_atom_Å": 0.54, "the_cell's_moment_μB": 0, "highest_filled_orbital": {"eV": 3.5, "percent_on_the_guest": 62}, "lowest_empty_orbital": {"eV": 6.53, "percent_on_the_guest": 1}}, "-2": {"is_settled": false, "nearest_atoms_Å": {"O": [1.96, 1.96, 1.98, 2.12, 3.52], "La": [3.53]}, "guest_off_its_site_Å": 0.8, "largest_move_of_a_host_atom_Å": 0.5, "the_cell's_moment_μB": 1, "moment_on_the_guest_μB": 0.48, "highest_filled_orbital": {"eV": 4.32, "percent_on_the_guest": 0}, "lowest_empty_orbital": {"eV": 6.55, "percent_on_the_guest": 1}}, "-3": {"is_settled": false, "nearest_atoms_Å": {"O": [1.85, 1.86, 1.9, 3.36, 3.5], "La": [3.45]}, "guest_off_its_site_Å": 0.99, "largest_move_of_a_host_atom_Å": 0.53, "the_cell's_moment_μB": 2, "moment_on_the_guest_μB": -0.2, "highest_filled_orbital": {"eV": 4.39, "percent_on_the_guest": 0}, "lowest_empty_orbital": {"eV": 6.48, "percent_on_the_guest": 1}}}}}, "structure": {"host": {"relaxed_in": "r²SCAN", "relaxed_by": "our DFT code", "cell": {"a": 11.379}, "sites": [["La", "8a", 0, 0, 0], ["La", "24d", 0.2789, 0, 0.25], ["O", "48e", 0.102, 0.1393, 0.6285]], "starting_structure": "a calculated one from the Materials Project"}, "defect_in_r²SCAN": {"supercell_vectors_Å": [[0.0, 0.0, -11.379], [0.0, 11.379, 0.0], [11.379, 0.0, 0.0]], "the_16_nearest_atoms_from_the_guest_by_charge_Å": {"+1, not settled": [["O", -1.19, -1.01, -1.03], ["O", -1.19, 1.01, 1.03], ["O", 0.89, -1.13, 1.23], ["O", 0.89, 1.13, -1.22], ["O", 1.85, -1.85, -1.64], ["O", 1.85, 1.85, 1.64], ["La", -0.01, -2.53, -2.85], ["La", -0.01, 2.53, 2.85], ["La", 2.76, 0.05, 2.81], ["La", 2.75, -0.05, -2.81], ["La", 2.76, 2.8, -0.26], ["La", 2.76, -2.81, 0.26], ["La", -2.88, 0.05, -2.83], ["La", -2.88, -0.06, 2.84], ["La", -2.88, 2.84, 0.31], ["La", -2.88, -2.84, -0.32]], "0, not settled": [["O", 0.74, 1.24, -1.36], ["O", 0.75, -1.24, 1.36], ["O", -1.4, 1.04, 1.11], ["O", -1.4, -1.05, -1.11], ["O", 1.63, 1.71, 1.53], ["O", 1.63, -1.72, -1.53], ["La", -0.17, 2.48, 2.81], ["La", -0.17, -2.49, -2.81], ["La", 2.58, -0.02, -2.81], ["La", 2.59, 0.02, 2.81], ["La", 2.6, 2.8, -0.27], ["La", 2.61, -2.8, 0.27], ["La", -2.99, 0.05, -2.79], ["La", -2.99, -0.05, 2.79], ["La", -2.99, 2.8, 0.32], ["La", -3.0, -2.81, -0.32]], "-1, not settled": [["O", -0.9, -1.46, -0.73], ["O", -0.9, 0.64, 1.53], ["O", 1.36, 0.85, -1.05], ["O", 2.18, 1.36, 2.01], ["O", 2.23, -2.31, -1.15], ["La", -2.5, -0.34, -2.4], ["La", -2.51, 2.39, 0.69], ["La", 0.21, 2.69, -2.35], ["O", 1.83, -2.14, 2.47], ["La", 0.37, -2.96, -2.41], ["La", 0.37, 2.06, 3.26], ["La", 3.12, 2.36, 0.16], ["O", -0.94, 1.05, -3.68], ["La", 3.13, -0.52, -2.35], ["O", -3.8, 1.2, -0.96], ["La", -2.5, -3.27, 0.12]], "-2, not settled": [["O", -0.99, 1.42, 0.86], ["O", -1.26, -0.43, -1.43], ["O", 1.25, -0.69, 1.39], ["O", 1.42, -0.84, -1.36], ["La", -2.7, -2.19, -0.52], ["La", 0.01, -2.52, 2.49], ["O", 2.08, 2.51, 1.37], ["La", 0.09, -1.86, -3.04], ["La", 2.95, -2.1, 0.03], ["O", 1.63, 2.34, -2.27], ["La", -2.67, 0.49, 2.53], ["La", 2.93, 0.67, 2.58], ["La", 0.18, 3.08, 2.56], ["O", -1.14, -0.88, 3.85], ["La", -2.72, 0.65, -3.08], ["O", -1.68, -3.64, 1.13]]}}}, "notes": {"on all the methods": ["Charges from +2 to −3 were calculated, in a supercell of 80 atoms whose images lie 11.4 Å apart. There, at one mean-value k-point, away from Γ, VASP relaxed 111 defect structures with PBEsol, and then, with r²SCAN, the best at each charge that the defect held. A relaxation stops, often at its first step in the second functional, once it is predicted to gain under 4 meV more in the first or 8 meV in the second (16 after its first step), and that gain is counted. One that runs out of steps may have up to 50 meV left. The size correction (after Kumagai and Oba) uses a static permittivity of 17.3. Of the structures in PBEsol, 48 began from random distortions on the reported site, at charges of +1, −1, −2 and −3, and four of these came to no usable end. Where PBEsol left other forms near the best there, the lowest few were relaxed in r²SCAN too. Last, eleven in PBEsol began from the best structure of a nearby charge, which led to a lower state at a charge of 0 and −3. That stage, with its finds carried to nearby charges, lowered the first supercell's own state by 0.15 eV at 0, 0.05 eV at −2 and 0.55 eV at −3. Since the first supercell's size can decide between close structures, two more of them, at charges of −1 and −2, were relaxed in r²SCAN in a larger one too. No clearly lower state came of that. Each of two sites of La had its own search through the charges. The numbers here are for the site La2, on which the defect costs least in r²SCAN, to within 0.05 eV, at a charge of 0.", "The levels on the other site are only for information, and are from r²SCAN's energies in the first supercell, counted from HSE06's valence-band top. On La1 it costs 0.41 eV more in mid-gap, and has (+2/+1) at 0.70 eV; (+1/0) at 3.79 eV; (0/−1) at 4.46 eV.", "Only the nearest neighbours are listed, so longer bonds may be left out.", "An element's sites are numbered in the order in which the structure lists them.", "Every value leaves out spin–orbit coupling, which in r²SCAN hardly changes the host's gap.", "The host was relaxed with its symmetry kept. On a coarser k-mesh that both codes took, VASP's gap with the supercell's PAW files differs from our DFT code's in HSE06 by +0.018 eV (+0.4%), and in DD-RSH-CAM by −0.001 eV (+0.0%).", "DD-RSH-CAM's share of exact exchange comes from the electronic permittivity in r²SCAN, and wasn't made self-consistent. Fitted to the screening in the random-phase approximation on r²SCAN's bands, its inverse range is 1.35 Å⁻¹.", "The search can still miss a lower structure. In 91 settled defects of a random sample, twelve further random starting structures at each charge that they held lowered the least energy at some Fermi level by over 0.1 eV in 11, in r²SCAN's first supercell. The median of those falls was 0.4 eV (17% of the gap), and the largest 1.9 eV. Counting unstable charges too, 27 of 424 states fell by over 0.1 eV. This record's values include no such further random structures.", "At a charge of 0 and −2, the search's last stage replaced its earlier state, for a gain of under 0.5 eV. That earlier state could still be the lower in a larger supercell or a hybrid.", "To scale any error here, 0.1 eV is 2% of this crystal's gap in HSE06. The tests and other runs of ours that the methods' notes cite mostly used earlier builds of the programs."], "on r²SCAN": ["Aligned by the mean electrostatic potential, HSE06's valence-band top lies 0.67 eV below r²SCAN's, and its conduction-band bottom 0.35 eV above r²SCAN's, whose gap is 3.90 eV with the supercell's settings. Unless it is said below, a deep level stays put while those edges move, so its depth changes by that edge's shift.", "With r²SCAN, VASP also relaxed the states that are stable or nearly so in a larger supercell, of 160 atoms whose images lie 16.1 Å apart, and corrected them likewise. That changed their energies by −0.01 eV at +1, −0.04 eV at 0 with the electron trapped, +0.04 eV at −1, +0.06 eV at −2 and +0.32 eV at −3. The results include those changes, while the structures and the relaxation that follows a capture are the first cell's. Any other charge takes the change of the nearest one that was repeated without a trapped carrier. Counting from the valence-band top, the first cell alone gave (+1/0) at 3.80 eV; (0/−1) unsettled at 4.62 eV; (−1/−2) at 4.70 eV; (−2/−3) at 4.81 eV. Not all of that is settled.", "The charges' crossing (+1/−1) lies 4.23 eV above the valence-band top.", "At a charge of +1, it has 4 O at 1.88 Å, where La had 6 O at 2.42 to 2.50 Å (of which 2 O are now 3.09 Å away), and lies 0.3 Å off the site. At a charge of −1, it has 3 O at 1.86 to 1.91 Å, where La had 6 O at 2.42 to 2.50 Å (of which 3 O are now 3.26 to 3.75 Å away), and lies 0.9 Å off the site. At a charge of −2, with one unpaired electron and 71% of the atoms' spin on four La, it has 4 O at 1.93 to 2.14 Å, where La had 6 O at 2.42 to 2.50 Å (of which 2 O are now 3.54 to 3.65 Å away), and lies 0.8 Å off the site. At a charge of 0 the defect has the localised electron. 87% of its orbital is on one Ti. The Ti's 4 bonds to O, of 1.88 Å, lengthen by between 0.09 and 0.20 Å.", "The following capture's numbers are only for information, and aren't settled, since the energy of one of its two charges isn't. At a charge of 0 the defect can capture a hole from the valence-band top, which frees 3.77 eV. The atoms then move, by 2.7 amu^½ Å in mass-weighted distance, and give 1.20 eV to phonons, so the emission peaks at 2.58 eV. Of that relaxation, 0.32 eV is the correction for the cell's size, mostly for the ions' polarisation beyond it. The motion and its forces are only those within the cell. By the forces that set off that motion, the phonons' mean energy is 59 meV, and so the Huang–Rhys factor is 20. That makes the band 0.63 eV wide at half its height in the cold, and 0.69 eV at 300 K. The two states' parabolas cross 1.4 eV up, which is the classical barrier to capture without light. Any error in HSE06's gap passes into these energies.", "Where Ti has a partly filled d or f shell, its levels are less sure, since r²SCAN misplaces such a shell. Much of the conduction-band bottom lies on La, whose 4f levels r²SCAN misplaces, so the defect's levels are less sure than usual.", "At a charge of 0 the electron settles deeply on Ti, whose empty levels r²SCAN may put far too low, so that charge's energy and levels aren't settled. At a charge of −2 the last electron lies on the host, is repelled by the defect, and is bound by less than the conduction-band bottom moves from r²SCAN to HSE06, so that charge isn't counted. Whether a charge more negative than −1 is stable isn't known, since that turns on an energy that this method can't give.", "These numbers aren't settled, and are only for information. The charges that came out stable are +1, 0, −1 and −2. With the Fermi level at the valence-band top, the formation energy came out at 1.52 eV at a charge of 0, 10.94 eV at −2 and 15.99 eV at −3. A localised carrier's energy is from an orbital of the distorted cell without it, and moves with its band edge from r²SCAN to HSE06. Counted from the valence-band top, the runs put the level (+1/0) at 3.77 eV, the level (0/−1) at 4.70 eV and the level (−1/−2) at 4.72 eV.", "O₂ is taken as no richer than at 1000 K and 1 bar, and all else is at 0 K. With the Fermi level less than 2.26 eV above the valence-band top its energy is below zero, so it would form until it had pushed the Fermi level back.", "HSE06 often makes so wide a gap too narrow, by a few tenths of an eV or, in the widest, by over 2 eV, so levels may lie further from one edge or both than is given, and one just inside the true gap may be missed. The edges' error also passes into the formation energies of charged states, and of those with a shallow or localised carrier.", "The chemical potentials rest on energies at 0 K in r²SCAN, by our DFT code, of the elements, the host and any competing phases, each relaxed within its symmetry and searched for lower magnetic states in small cells. Those phases were picked from lists of known and predicted crystals by earlier calculations and learned potentials' estimates, so one may have been missed. Unmeasured cells that seem to be only the host with a little of the guest weren't counted.", "The formation energy depends only on the difference between the two chemical potentials, and other pairs may give the same."], "on HSE06": ["Our DFT code then relaxed the perfect cell and seven of the defect's structures in HSE06, on the same lattice. The perfect cell's atoms moved by up to 0.01 Å, which gained 0.01 eV, and the defect's structures were given the same moves beforehand. The valence-band top and the gap of 4.94 eV are HSE06's by our DFT code for the crystal's own cell, whose atoms were relaxed likewise, but on a k-mesh and with its symmetry kept. That widened the gap by 0.02 eV.", "A charge of −2 isn't counted, since in r²SCAN the last carrier at −2 lies on the host, and is repelled by the defect.", "At each structure's end our DFT code searched for a lower electronic state, with the net spin free. The atoms were held in that search, so it can miss a state that is lower only once they have moved. For the states that count it found none more than 0.03 eV lower.", "With r²SCAN, VASP also relaxed the states that are stable or nearly so in a larger supercell, of 160 atoms whose images lie 16.1 Å apart, and corrected them likewise. That changed their energies by −0.01 eV at +1, −0.04 eV at 0, +0.04 eV at −1, +0.06 eV at −2 and +0.32 eV at −3. HSE06 wasn't run in that cell, and its energies at those charges are given the same changes. Any other charge takes the change of the nearest one that was repeated without a trapped carrier. Where its own electron is spread and not trapped, that state takes the change of the one without it.", "As the Fermi level rises through the gap, the defect's charge seems to go from +1 to 0, then −1, then −2. (+1/0) lies 4.11 eV above the valence-band top and 0.84 eV below the conduction-band bottom. (0/−1) lies 4.32 eV above the valence-band top and 0.62 eV below the conduction-band bottom. (−1/−2) isn't settled, and came out 4.93 eV above the valence-band top and 0.02 eV below the conduction-band bottom.", "Counting from the valence-band top, the study from r²SCAN's energies, in HSE06's gap of 4.92 eV on r²SCAN's structure, has (+1/0) at 3.77 eV; (0/−1) unsettled at 4.69 eV; (−1/−2) at 4.72 eV. That study's energy at a charge of 0 isn't plain r²SCAN's, whose self-interaction tends to spread a carrier. The trapped electron's energy is taken from its orbital, as calculated in the same structure without that carrier. Not all of that study's levels are settled.", "At a charge of +1, it has 4 O at 1.87 Å, where La had 6 O at 2.42 to 2.50 Å (of which 2 O are now 3.09 Å away), and lies 0.3 Å off the site. At a charge of 0, with one unpaired electron and 80% of the atoms' spin on one Ti, it has 4 O at 1.93 to 2.10 Å, where La had 6 O at 2.42 to 2.50 Å (of which 2 O are now 3.35 to 3.44 Å away), and lies 0.6 Å off the site. At a charge of −1, it has 3 O at 1.85 to 1.90 Å, where La had 6 O at 2.42 to 2.50 Å (of which 3 O are now 3.29 to 3.82 Å away), and lies 1.0 Å off the site. At a charge of −2, with one unpaired electron and 72% of the atoms' spin on four La and one Ti, it has 4 O at 1.95 to 2.14 Å, where La had 6 O at 2.42 to 2.50 Å (of which 2 O are now 3.56 to 3.67 Å away), and lies 0.8 Å off the site.", "The defect's own relaxation in HSE06 gained 0.05 eV at +1, 0.01 eV at 0, 0.02 eV at −1, 0.02 eV at −2 and 0.02 eV at −3. With self-interaction taken out, the study in r²SCAN traps an electron 1.15 eV from the conduction-band bottom, at a charge of 0. Methods can differ by half an eV or more on such a carrier, even on one structure.", "At a charge of 0 the defect can capture a hole from the valence-band top, which frees 4.11 eV. The atoms then move, by 8.1 amu^½ Å in mass-weighted distance, and give 2.20 eV to phonons, so the emission peaks at 1.90 eV. Of that relaxation, 0.35 eV is the correction for the cell's size, mostly for the ions' polarisation beyond it. The motion and its forces are only those within the cell. By the forces that set off that motion, the phonons' mean energy is 44 meV, and so the Huang–Rhys factor is 50. That makes the band 0.73 eV wide at half its height in the cold, and 0.88 eV at 300 K. The two states' parabolas cross 0.41 eV up, which is the classical barrier to capture without light. Any error in HSE06's gap passes into these energies. Stiff modes rule the phonons' mean energy, so the Huang–Rhys factor is a lower bound. This isn't the light of a transition within Ti's own d or f shells, which wasn't calculated. This hybrid's light, as it's calculated here, wasn't checked against measurement.", "Where Ti has a partly filled d or f shell, its levels are less sure, since its starting structures and spins come from semilocal functionals, and a hybrid too can misplace such a shell. Much of the conduction-band bottom lies on La, whose 4f levels r²SCAN misplaces, so the defect's levels are less sure than usual. That near the conduction-band bottom, and at so high a charge, (−1/−2) may not lie in the gap at all, given the error of the correction for the cell's size.", "The charge 0 is stable by only 0.10 eV, which is within this method's error, so it may not be stable at all. HSE06 often makes so wide a gap too narrow, by a few tenths of an eV or, in the widest, by over 2 eV, so levels may lie further from one edge or both than is given, and one just inside the true gap may be missed."], "on DD-RSH-CAM": ["Our DFT code then relaxed the perfect cell and seven of the defect's structures in DD-RSH-CAM, on the same lattice. The perfect cell's atoms moved by up to 0.01 Å, which gained 0.02 eV, and the defect's structures were given the same moves beforehand. The valence-band top and the gap of 6.22 eV are DD-RSH-CAM's by our DFT code for the crystal's own cell, whose atoms were relaxed likewise, but on a k-mesh and with its symmetry kept. That widened the gap by 0.03 eV. DD-RSH-CAM's share of exact exchange falls from 100% at short range to 25% at long range, which is the inverse of the crystal's electronic permittivity, and is half way between at 0.4 Å.", "A charge of −2 or −3 isn't counted, since in r²SCAN the last carrier at −2 lies on the host, and is repelled by the defect.", "At each structure's end our DFT code searched for a lower electronic state, with the net spin free. The atoms were held in that search, so it can miss a state that is lower only once they have moved. For the states that count it found none more than 0.03 eV lower.", "With r²SCAN, VASP also relaxed the states that are stable or nearly so in a larger supercell, of 160 atoms whose images lie 16.1 Å apart, and corrected them likewise. That changed their energies by −0.01 eV at +1, −0.04 eV at 0, +0.04 eV at −1, +0.06 eV at −2 and +0.32 eV at −3. DD-RSH-CAM wasn't run in that cell, and its energies at those charges are given the same changes. Any other charge takes the change of the nearest one that was repeated without a trapped carrier. Where its own electron is spread and not trapped, that state takes the change of the one without it.", "As the Fermi level rises through the gap, the defect's charge seems to go from +1 to 0, then −1, then −2, then −3. (+1/0) lies 4.80 eV above the valence-band top and 1.41 eV below the conduction-band bottom. (0/−1) lies 5.41 eV above the valence-band top and 0.80 eV below the conduction-band bottom. (−1/−2) isn't settled, and came out 5.79 eV above the valence-band top and 0.43 eV below the conduction-band bottom. (−2/−3) isn't settled, and came out 6.01 eV above the valence-band top and 0.20 eV below the conduction-band bottom.", "Counting from the valence-band top, the study from r²SCAN's energies, in HSE06's gap of 4.9 eV, has (+1/0) at 3.77 eV; (0/−1) unsettled at 4.69 eV; (−1/−2) at 4.72 eV. That puts (+1/0) 1.15 eV and (−1/−2) 0.20 eV below HSE06's conduction-band bottom. That study's energy at a charge of 0 isn't plain r²SCAN's, whose self-interaction tends to spread a carrier. The trapped electron's energy is taken from its orbital, as calculated in the same structure without that carrier. Not all of that study's levels are settled.", "At a charge of +1, it has 4 O at 1.85 Å, where La had 6 O at 2.41 to 2.49 Å (of which 2 O are now 3.10 Å away), and lies 0.3 Å off the site. At a charge of 0, with one unpaired electron and 86% of the atoms' spin on one Ti, it has 4 O at 1.94 to 2.09 Å, where La had 6 O at 2.41 to 2.49 Å (of which 2 O are now 3.32 to 3.43 Å away), and lies 0.6 Å off the site. At a charge of −1, it has 3 O at 1.85 to 1.89 Å, where La had 6 O at 2.41 to 2.49 Å (of which 3 O are now 3.33 to 3.86 Å away), and lies 1.0 Å off the site. At a charge of −2, with one unpaired electron and 48% of the atoms' spin on one Ti and two La, it has 4 O at 1.96 to 2.12 Å, where La had 6 O at 2.41 to 2.49 Å (of which 2 O are now 3.52 to 3.64 Å away), and lies 0.8 Å off the site. At a charge of −3, with two unpaired electrons, it has 3 O at 1.85 to 1.90 Å, where La had 6 O at 2.41 to 2.49 Å (of which 3 O are now 3.36 to 3.86 Å away), and lies 1.0 Å off the site.", "The defect's own relaxation in DD-RSH-CAM gained 0.11 eV at +1, 0.04 eV at 0, 0.05 eV at −1, 0.03 eV at −2 and 0.03 eV at −3. With self-interaction taken out, the study in r²SCAN traps an electron 1.15 eV from the conduction-band bottom, at a charge of 0. Methods can differ by half an eV or more on such a carrier, even on one structure.", "At a charge of 0 the defect can capture a hole from the valence-band top, which frees 4.80 eV. The atoms then move, by 8.3 amu^½ Å in mass-weighted distance, and give 2.40 eV to phonons, so the emission peaks at 2.40 eV. Of that relaxation, 0.37 eV is the correction for the cell's size, mostly for the ions' polarisation beyond it. The motion and its forces are only those within the cell. By the forces that set off that motion, the phonons' mean energy is 49 meV, and so the Huang–Rhys factor is 49. That makes the band 0.81 eV wide at half its height in the cold, and 0.94 eV at 300 K. The two states' parabolas cross 0.60 eV up, which is the classical barrier to capture without light. Any error in DD-RSH-CAM's gap passes into these energies. Stiff modes rule the phonons' mean energy, so the Huang–Rhys factor is a lower bound. This isn't the light of a transition within Ti's own d or f shells, which wasn't calculated. This hybrid's light, as it's calculated here, wasn't checked against measurement.", "Where Ti has a partly filled d or f shell, its levels are less sure, since its starting structures and spins come from semilocal functionals, and a hybrid too can misplace such a shell. Much of the conduction-band bottom lies on La, whose 4f levels r²SCAN misplaces, so the defect's levels are less sure than usual. That near the conduction-band bottom, and at so high a charge, (−2/−3) may not lie in the gap at all, given the error of the correction for the cell's size.", "In our tests on oxides of Zn, Cd or main-group metals, DD-RSH-CAM's gap was usually wider than the measured one, in nine of them by 0.7 eV on average. So this gap may be too wide, and levels may lie nearer one edge or both than is given."]}, "run_times": ["HSE06 single point, with a search for lower states, in our DFT code (80 atoms): 20 s on one H100.", "HSE06 relaxation, with a search for lower states, in our DFT code (80 atoms): 20 s on one H100.", "HSE06 band edges of the host in our DFT code (40 atoms): 65 s on 16 vCPUs (Intel Xeon).", "HSE06 relaxation of the host's own cell in our DFT code (40 atoms): 213 s on 8 vCPUs (Intel Xeon).", "HSE06 band edges of the host in our DFT code (40 atoms): 107 s on 8 vCPUs (AMD EPYC).", "HSE06 relaxation, with a search for lower states, in our DFT code, 7 runs (80 atoms): 890 to 3,339 s each on 8 vCPUs (AMD EPYC).", "DD-RSH-CAM single point, with a search for lower states, in our DFT code, 2 runs (80 atoms): 311 to 868 s each on 8 vCPUs (AMD EPYC).", "DD-RSH-CAM relaxation, with a search for lower states, in our DFT code, 8 runs (80 atoms): 792 to 9,273 s each on 8 vCPUs (AMD EPYC, Intel Xeon).", "DD-RSH-CAM band edges of the host in our DFT code (40 atoms): 56 s on 16 vCPUs (AMD EPYC).", "DD-RSH-CAM relaxation of the host's own cell in our DFT code (40 atoms): 200 s on 8 vCPUs (AMD EPYC).", "DD-RSH-CAM band edges of the host in our DFT code (40 atoms): 292 s on 8 vCPUs (Intel Xeon).", "HSE06 single point, with a search for lower states, in our DFT code (80 atoms): 175 s on 8 vCPUs (AMD EPYC).", "HSE06 single point of a reference in our DFT code, 2 runs (2 to 4 atoms): 37 to 67 s each on 8 vCPUs (AMD EPYC).", "r²SCAN single point, with a search for lower states, in our DFT code, 5 runs (80 atoms): 70 to 464 s each on 8 vCPUs (AMD EPYC, Intel Xeon).", "r²SCAN single point of a reference in our DFT code, 2 runs (2 to 4 atoms): 5 to 6 s each on 8 vCPUs (AMD EPYC)."]}